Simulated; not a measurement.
{"formula": "CaZn2As2", "space_group": "P-3m1", "property": "dielectric response", "method": {"name": "r²SCAN perturbation theory, at 0 K", "program": "dft", "known_error": "In our tests against measurements, in r²SCAN, electronic permittivities of main-group and closed-shell compounds were typically 4% too high (65 crystals), and static ones under 20 were 4% off (85, mostly measured at room temperature)."}, "notes": ["In our tests on crystals that have gaps under 1.5 eV and no Pb or Bi, the electronic permittivity was up to 40% off.", "The indices and the reflectance, at normal incidence, hold well below the gap and above the vibrations, and the polarisability is by Clausius and Mossotti's relation. A single permittivity is a mean over directions, and the single index and the reflectance follow from the mean electronic permittivity. The principal indices are listed lowest first, and the birefringence is their spread.", "Tensors have x along a and y in the plane of a and b, and a Born tensor is that of the atom at its site's listed position, with a row for each direction of the field.", "The listed frequencies are harmonic, at Γ and transverse, with each degenerate set given once. Stability away from Γ wasn't calculated."], "values": {"static_permittivity": 18.9, "electronic_permittivity": 10.8, "ionic_permittivity": 8.05, "refractive_index": 3.29, "principal_refractive_indices": [3.211, 3.331, 3.331], "birefringence": 0.12, "reflectance_below_the_gap": 0.285, "electronic_polarisability_Å3_per_formula_unit": 19.0, "static_permittivity_tensor": [[17.6, 0, 0], [0, 17.6, 0], [0, 0, 21.5]], "electronic_permittivity_tensor": [[11.1, 0, 0], [0, 11.1, 0], [0, 0, 10.3]], "born_charges_e": [{"site": "Ca", "mean": 2.66, "tensor": [[2.27, 0, 0], [0, 2.27, 0], [0, 0, 3.44]]}, {"site": "Zn", "mean": 1.87, "tensor": [[2.03, 0, 0], [0, 2.03, 0], [0, 0, 1.57]]}, {"site": "As", "mean": -3.2, "tensor": [[-3.16, 0, 0], [0, -3.16, 0], [0, 0, -3.29]]}], "infrared_active_frequencies_cm-1": [146, 163, 196, 217], "permittivity_that_each_adds": [0.15, 3.45, 4.19, 0.27], "other_optical_frequencies_cm-1": [70, 124, 188, 200], "highest_polar_longitudinal_frequency_cm-1": 249}, "structure": {"cell": {"a": 4.146, "c": 6.988}, "sites": [["Ca", "1a", 0, 0, 0], ["Zn", "2d", "1/3", "2/3", 0.3692], ["As", "2d", "1/3", "2/3", 0.7404]], "relaxed_in": "r²SCAN", "starting_structure": "a measured one from the Crystallography Open Database"}, "ground_state": {"method": "r²SCAN", "program": "dft", "energy_above_hull_meV_per_atom": 0, "magnetic_order": "none"}, "notes_on_the_results": {"notes": ["Of the 8.05 that the ions add to the mean permittivity, 4.19 comes from the vibration at 196 cm⁻¹ (kinetic energy 53% As, 32% Zn and 15% Ca) and 3.45 from that at 163 cm⁻¹ (53% As, 31% Zn and 16% Ca). The lowest vibration that adds 0.1 or more is at 146 cm⁻¹ (73% Ca and 27% Zn), and adds 0.15. The polar vibrations' mean frequency, weighted by what each adds and taken over inverse squares, is 179 cm⁻¹.", "The lowest optical vibration's kinetic energy is 52% Zn and 48% As, and the highest one's 72% Ca and 28% Zn.", "The structure's symmetry forbids piezoelectricity.", "The remaining notes are on the crystal's structure and ground state.", "At its size, the gap in r²SCAN is typically 20 to 40% too narrow, by our tests, and can be under half the real one."]}, "run_times": {"this_property": ["r²SCAN DFPT Γ-point phonons, permittivity and Born charges with their ground state (5 atoms, 243 k-points, 864-point k-mesh for the field's response in a reduced basis): 2.1 min on 16 vCPUs (Intel Xeon)."]}}